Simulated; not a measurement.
{"formula": "Sr2ZrWO6", "space_group": "P-1", "property": "a calculation that gave no result", "of": {"calculation": "the spins' linear response", "settings": {"transition": "Néel", "functional": "r2SCAN"}}, "method": {"name": "the spins' linear response, for the crystal as relaxed in r²SCAN+U (U = 3 eV on W)", "program": "dft"}, "notes": ["The remaining notes are on the crystal's structure and ground state.", "The gap in r²SCAN+U may be too narrow, but a U on Mo or W can also open a gap in a crystal that is really a metal.", "The magnetic orders were compared without spin–orbit coupling, which is strong on W, and can change which is lowest.", "r²SCAN+U can choose the wrong magnetic order, or give one to a crystal that really has none."], "caution": "The crystal's structure or ground state is in some doubt; see the notes after the results.", "structure": {"cell": {"a": 5.68, "b": 5.681, "c": 5.748, "alpha": 119.2, "beta": 119.33, "gamma": 89.87}, "sites": [["Sr", "2i", 0.246, 0.7433, 0.4983], ["Zr", "1a", 0, 0, 0], ["W", "1e", 0.5, 0.5, 0], ["O", "2i", 0.2035, 0.304, 0.9978], ["O", "2i", 0.2258, 0.2708, 0.4983], ["O", "2i", 0.3234, 0.8132, 0.0381]], "relaxed_in": "r²SCAN+U (U = 3 eV on W)", "starting_structure": "a calculated one from the Alexandria database"}, "ground_state": {"method": "r²SCAN+U", "program": "dft", "energy_above_hull_meV_per_atom": 48, "magnetic_order": "antiferromagnetic"}, "notes_on_the_results": {"notes": ["The calculation in r²SCAN gave no ordering temperature. The response leaves out the U with which the crystal was relaxed. In this calculation its electrons settled in a metallic state, which is probably not their lowest, so there are no values.", "The remaining notes are on the crystal's structure and ground state.", "The lowest calculated mixture of competing phases rests on the fitted energy of W, with which that metal's compounds are usually off by 0.1 eV for each of its atoms, and seldom by over 0.3. Alloys and other metal-rich compounds of W are left out in r²SCAN+U, and one of them might lower the mixture."]}, "run_times": {"this_calculation": ["r²SCAN single point (20 atoms, 60 k-points, spin-polarised, light settings): 18 s on 16 vCPUs (AMD EPYC)."]}}